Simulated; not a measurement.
{"formula": "C7H14Ag2N4S2", "space_group": "P-1", "property": "surface energy and band edges", "of": {"face": "(0 0 1)", "termination": "N, with AgC at 0.44 Å beneath it as cut"}, "method": {"name": "r²SCAN+rVV10 on a slab, with HSE06 for the band edges that are marked so", "program": "dft", "known_error": "In our tests on ten faces, ionisation energies were on average 0.4 eV off in HSE06 and 0.8 in r²SCAN, and up to 1.1 and 1.7 too low (MgO), and seven faces' affinities 0.3 and 0.4 eV off on average, and up to 0.9 and 1.2; the surface energy is untested."}, "notes": ["Layers, chains or molecules can stay where the learned potential left them, with forces under the limit, so the outer atoms' moves are unsure.", "The cut breaks 5.1 Ag–N (2.19 Å) and 5.1 Ag–S (2.68 Å) bonds per nm², for the two new faces together.", "The slab is bare and stoichiometric. A learned potential (PET-OMat) chose its cut and starting positions, from which r²SCAN+rVV10 relaxed it, with its middle held. A reconstruction may have been missed.", "The remaining notes are on the crystal's structure and ground state.", "r²SCAN+rVV10 puts Cu's and Ag's filled d levels too high, so such a compound's gap is typically 0.6 to 1.1 eV too narrow, and can close."], "caution": "Some of these results are doubtful; see the notes after them.", "values": {"surface_energy_J_per_m2": 0.35, "ionisation_energy_eV": 6.42, "electron_affinity_eV": 3.19, "ionisation_energy_hse06_eV": 7.04, "electron_affinity_hse06_eV": 2.8, "gap_at_face_eV": 3.23, "tensile_surface_stress_averaged_over_directions_N_per_m": 0.1, "outer_atoms_move_out_from_slab_middle_A": {"N": -0.79}}, "structure": {"cell": {"a": 5.872, "b": 6.732, "c": 15.628, "alpha": 85.33, "beta": 84.55, "gamma": 79.87}, "sites": [["Ag", "2i", 0.0626, 0.2313, 0.0492], ["Ag", "2i", 0.145, 0.2695, 0.5239], ["C", "2i", 0.2466, 0.763, 0.3269], ["C", "2i", 0.3635, 0.8745, 0.7934], ["C", "2i", 0.3529, 0.6743, 0.576], ["C", "2i", 0.3951, 0.6521, 0.8224], ["C", "2i", 0.4079, 0.7776, 0.0499], ["C", "2i", 0.4168, 0.0648, 0.2528], ["C", "2i", 0.4606, 0.8443, 0.2867], ["N", "2i", 0.1283, 0.875, 0.4008], ["N", "2i", 0.1717, 0.5887, 0.8529], ["N", "2i", 0.3988, 0.2557, 0.9791], ["N", "2i", 0.4816, 0.2688, 0.4583], ["H", "2i", 0.0632, 1.0196, 0.3802], ["H", "2i", 0.0821, 0.5785, 0.8013], ["H", "2i", 0.1205, 0.7692, 0.2791], ["H", "2i", 0.2023, 0.4479, 0.8831], ["H", "2i", 0.2496, 0.8876, 0.4418], ["H", "2i", 0.2225, 0.9097, 0.7502], ["H", "2i", 0.2947, 0.6047, 0.35], ["H", "2i", 0.3088, 0.9644, 0.8495], ["H", "2i", 0.2787, 0.0891, 0.2085], ["H", "2i", 0.3572, 0.1625, 0.3061], ["H", "2i", 0.4095, 0.1761, 0.6656], ["H", "2i", 0.4797, 0.5633, 0.7687], ["H", "2i", 0.4619, 0.2491, 0.7662], ["H", "2i", 0.5079, 0.6202, 0.8753], ["S", "2i", 0.1166, 0.6006, 0.6216], ["S", "2i", 0.1391, 0.8228, 0.0918]], "relaxed_in": "r²SCAN+rVV10", "starting_structure": "a measured one from the Crystallography Open Database", "slab": {"atoms": 116, "thickness_A": 31.0, "surface_cell": {"a": 5.87, "b": 6.73, "gamma": 79.9}}}, "ground_state": {"method": "r²SCAN+rVV10", "program": "dft", "energy_above_hull_meV_per_atom": 166, "magnetic_order": "none"}, "notes_on_the_results": {"notes": ["Relaxing moves S atoms by up to 3.0 Å, so the values are of a face that has rearranged, and may no longer end as it was cut.", "The remaining notes are on the crystal's structure and ground state.", "Its volume ends 7% smaller than in the measured structure from which it began. The calculation leaves out thermal and zero-point expansion."]}, "run_times": {"this_property": ["The learned potential PET-OMat, first guess at the structure, which DFT may not use (58 atoms): 26 s on 4 vCPUs (AMD EPYC).", "The learned potential PET-OMat, screening and relaxations of candidate slabs, 4 runs: from 6.7 min (at most 128 atoms, 1 face) to 20 min (at most 200 atoms, 6 faces) on 16 vCPUs (AMD EPYC), summing to 53 min.", "r²SCAN+rVV10 relaxation in a fixed cell, 4 runs (cell with vacuum): from 73 s (58 atoms, 9 k-points, 17 steps) to 1.8 min (116 atoms, 3 k-points, 14 steps) on 16 vCPUs (Intel Xeon), summing to 5.7 min.", "r²SCAN+rVV10 single point, 8 runs: from 6 s (58 atoms, 6 k-points, cell with vacuum) to 33 s (58 atoms, 12 k-points, cell with vacuum) on 16 vCPUs, summing to 2.7 min.", "r²SCAN+rVV10 single point with band energies, 3 runs (12 k-points): from 6 s (58 atoms, bands at 1 k-point) to 96 s (116 atoms, bands at 29 k-points, cell with vacuum) on 16 vCPUs, summing to 1.8 min.", "HSE06 single point with band energies (58 atoms, 12 k-points, bands at 2 k-points): 27 s on 32 vCPUs (Intel Xeon).", "HSE06 single point (58 atoms, 6 k-points, cell with vacuum): 68 s on 16 vCPUs (Intel Xeon).", "Together these used 17 vCPU-hours.", "These runs were for 3 cuts of its faces together."]}}